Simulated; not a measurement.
{"step": "AlH(CH3)2F* + RuF4* → Al(CH3)2F* + RuHF4*", "face": "RuAl(100)", "about": "Part of a network of reactions for the thermal atomic layer deposition of RuAl on itself. The slab was cut from the crystal at rev-vdW-DF2's lattice (a = 2.993 Å), and is 8.8 Å thick, with its lowest 57% of atoms held and Al outermost. In rev-vdW-DF2 it had the lowest surface energy of 8 endings of 5 low-index faces that aren't polar, each in its smallest cell, at chemical potentials midway between those of the film's equilibria with its two neighbouring solids. In rev-vdW-DF2's tests of this slab with Cl, CO and an adatom, a finer k-mesh than the energies' moved an energy of adsorption by up to 0.02 eV (0.9%), a wider cell (where the site was the same) by 0.02 eV (0.9%), and more held layers by 0.02 eV (1.2%), where the percentages are of those energies' mean size.", "method": "Plane-wave PAW DFT in our DFT code. rev-vdW-DF2 made the structures and vibrations, from starts that learned potentials proposed, and r²SCAN+rVV10, optB88-vdW and RPBE are single points on those structures. optB88-vdW is close kin to rev-vdW-DF2, so their agreement shows little, and RPBE has no dispersion, so it binds large fragments too weakly. A star marks what is adsorbed. Each fragment is alone in its cell on a clean face, where a film that grows is crowded and rough. Energies are electronic, with no zero-point energy unless they say so. The slab is Al48Ru36, with its lowest 48 atoms held, in a cell of 1.07 nm² by 27.5 Å, with a dipole correction. Its k-mesh is 2×2 shifted for structures and 3×3 for energies, which are extrapolated from a Gaussian smearing of 0.2 eV. Each energy had a search for lower electronic states. rev-vdW-DF2's also tested for a magnet, and the other methods have spin only where it found one. Wavenumbers are with the slab held still, so by the reduced mass the stretch of a bond to one of its atoms is too low, by up to about half where that atom is much the lighter. Reactants and products are each at their lowest found, and apart, from runs that aren't among those timed here. Atoms count as bonded within 1.22 times the sum of their covalent radii plus 0.1 Å, and hollows of different stacking aren't told apart.", "search": "The learned potential PET-MAD began 18 scans and 40 guesses with the bonds half made, and refined the lowest, which it also tried at 24 other places. Another learned potential climbed from 32 copies of the lowest tops. DFT tried 2 of the lowest paths, and a lower one may exist. Moves between sites and conformers are taken to be faster than the step. One calculator jumped between all these structures, which is the likely cause of any warning on its trajectory's energy.", "known_errors": ["Against 15 barriers of small molecules on Ru, Rh, Ir and NiAl, derived from measurements (three are those of functionals that match molecular beams, one of them RPBE), the mean absolute error was 0.41 eV (46% of the mean size) in rev-vdW-DF2, 0.50 (55%) in r²SCAN+rVV10, 0.35 (39%) in optB88-vdW and 0.16 (18%) in RPBE. On average rev-vdW-DF2 put the 7 from the gas 0.56 eV (77%) too low, the 5 splittings on the surface 0.29 eV (31%) too low and the 3 recombinations 0.28 eV (22%) too high. In rev-vdW-DF2, 29 differences between them of over 0.2 eV (0.87 on average) were 58% off, and 86% had the right sign. So rev-vdW-DF2 missed our pass mark (0.2 eV and 25%, with differences under 50% off and 85% right in sign). RPBE met it. Trends between faces are barely tested. No measured case had a halogen, a precursor or a large ligand, or was on Mo or a silicide.", "In all 26 whole reactions that were checked against tabulated enthalpies (of metal halides, carbonyls and RuO₄), all four methods put the way from the gaseous precursor to the film too far uphill, by a mean 1.6 to 1.9 eV a molecule (47% to 57% of the mean size). Their spread doesn't show this error, and how it's shared among the steps is unknown.", "A random 162 steps were searched again on PET-MAD alone, about three times as hard and from another seed. In rev-vdW-DF2 its top was over 0.1 eV lower (about 14% of a typical barrier) in 24, and that much higher in 11. Only 10 of the lower ones were converged saddles that lead to the products, and those were at most 0.5 eV lower.", "As a test of the program alone, VASP made r²SCAN+rVV10 single points on the same structures for 1099 steps of smaller fragments without spin. Its barriers differed from our DFT code's by a mean 0.004 eV (0.6% of their mean size), and by at most 0.03."], "outcome": "The top is a saddle that was converged on DFT's forces, with a negative curvature along its mode. DFT relaxations from its two sides gave the structures before and after it. Those could stop at 0.05 eV/Å, so either may be a shelf and no true minimum.", "top_above_the_reactants_eV": {"rev-vdW-DF2": 1.48, "r²SCAN+rVV10": 1.61, "optB88-vdW": 1.35, "RPBE": 1.44, "range": "0.26 eV, 18% of their mean size (0.26 eV without RPBE)"}, "reaction_energy_eV": {"rev-vdW-DF2": 0.56, "r²SCAN+rVV10": 0.62, "optB88-vdW": 0.55, "RPBE": 0.45, "range": "0.17 eV, 31% of their mean size (0.07 eV without RPBE)", "signs": "agree"}, "rates": {"about": "By transition-state theory, at kT/h over the highest in free energy of the top and the two sides, with no tunnelling, diffusion or count of equivalent paths. Where two fragments meet, a constant is per site, and is to be multiplied by both coverages. The adsorbate's atoms vibrate harmonically on a rigid slab, with imaginary modes and those under 50 cm⁻¹ raised to that, which understates the entropy of what is loosely bound.", "°C": [200, 300, 400], "forward": {"rev-vdW-DF2_zero_point_change_to_the_top_eV": -0.04, "rev-vdW-DF2_prefactor_over_the_top_at_300_°C_per_s": "1.3e+13", "log10_rate_constant_per_s": {"rev-vdW-DF2": [-2.3, 0.4, 2.3], "r²SCAN+rVV10": [-3.7, -0.7, 1.3], "optB88-vdW": [-0.9, 1.6, 3.3], "RPBE": [-1.9, 0.8, 2.6], "range": [2.8, 2.3, 2.0], "range_without_RPBE": [2.8, 2.3, 2.0]}}, "backward": {"rev-vdW-DF2_zero_point_change_to_the_top_eV": -0.05, "rev-vdW-DF2_prefactor_over_the_top_at_300_°C_per_s": "1.2e+13", "log10_rate_constant_per_s": {"rev-vdW-DF2": [3.8, 5.4, 6.6], "r²SCAN+rVV10": [3.0, 4.8, 6.1], "optB88-vdW": [5.1, 6.6, 7.5], "RPBE": [3.1, 4.8, 6.1], "range": [2.1, 1.8, 1.4], "range_without_RPBE": [2.1, 1.8, 1.4]}}}, "in_rev-vdW-DF2": {"apart": {"AlH(CH3)2F*": "Al to 4 Al and 1 Ru; C to 1 Al (×2); F to 1 Al; H to 1 Al", "RuF4*": "Ru to 4 Al and 1 Ru; F to 1 Al (×4)", "Al(CH3)2F*": "Al to 4 Al and 1 Ru; C to 1 Al; F to 1 Al", "RuHF4*": "Ru to 4 Al; F to 1 Al (×4)"}, "along_the_path": {"before": {"eV_against_the_top_on_the_structures_mesh": -0.42, "parting_Al1–H11_Å": 1.59, "forming_H11–Ru12_Å": 5.55, "bonded": "F to 1 Al (×5); Ru to 4 Al and 1 Ru"}, "top": {"eV_against_the_top_on_the_structures_mesh": 0.0, "parting_Al1–H11_Å": 1.7, "forming_H11–Ru12_Å": 2.21, "bonded": "F to 1 Al (×5); Ru to 4 Al and 1 Ru"}, "after": {"eV_against_the_top_on_the_structures_mesh": -1.02, "parting_Al1–H11_Å": 3.57, "forming_H11–Ru12_Å": 1.6, "bonded": "F to 1 Al (×5); Ru to 4 Al"}}, "at_the_top": {"bonds_to_the_slab_Å": {"F10–Al(s)": [1.82], "Ru12–Al(s)": [2.65, 2.7, 2.81, 2.88], "Ru12–Ru(s)": [3.09], "F13–Al(s)": [1.77], "F14–Al(s)": [1.77], "F15–Al(s)": [1.79], "F16–Al(s)": [1.79]}, "own_bonds_Å": {"Al1–C2": 2.01, "Al1–C6": 1.96, "Al1–F10": 1.94, "Al1–H11": 1.7, "Ru12–F13": 2.12, "Ru12–F14": 2.13, "Ru12–F15": 2.12, "Ru12–F16": 2.12}, "bader_charge_e": -3.58, "bader_charges_e": {"Al1": 2.31, "C2": -0.66, "C6": -0.7, "F10": -0.95, "Ru12": 0.52, "F13": -0.83, "F14": -0.83, "F15": -0.82, "F16": -0.82}, "work_function_eV": {"clean": 3.36, "with_it": 4.84}, "d_band_centre_of_the_bonded_atoms_when_clean_eV": -1.24, "largest_move_of_a_slab_atom_Å": 0.19, "wavenumbers_cm-1": "67i 53 70 71 89 104 116 119 129 160 165 169 173 182 186 227 233 275 339 351 353 361 420 438 441 457 473 525 538 605 638 653 705 807 824 1087 1178 1299 1383 1402 1406 1415 2834 2927 2929 2986 2996 2998", "structure_Å": "Al1 0.00 0.00 3.45; C2 1.73 0.85 2.88; H3 2.31 1.38 3.65; H4 2.39 0.07 2.47; H5 1.50 1.63 2.13; C6 -0.07 -1.25 4.96; H7 0.02 -0.72 5.93; H8 -1.02 -1.80 4.99; H9 0.75 -1.99 4.92; F10 0.05 -1.26 1.98; H11 -1.27 1.13 3.49; Ru12 -2.45 2.04 1.86; F13 -0.46 2.78 1.85; F14 -2.38 -0.09 1.82; F15 -2.83 4.13 1.95; F16 -4.53 1.63 1.95; Al(s) 0.26 -1.49 0.19; Ru(s) -2.62 2.23 -1.21; Al(s) -4.69 1.78 0.17; Al(s) -3.01 4.31 0.18; Al(s) -0.51 2.62 0.09; Al(s) -2.19 0.12 0.07"}}, "run_times": ["a search for a fragment's poses with the learned potential PET-MAD (95 atoms): 429 s on 16 vCPUs (AMD EPYC).", "a search for a step's saddles with the learned potential PET-MAD (100 atoms): 1,781 s on 16 vCPUs (Intel Xeon).", "rev-vdW-DF2 search for a saddle and its ends in our DFT code, with the learned potential PET-MAD choosing the steps, 2 runs (100 atoms): 566 to 3,006 s each on 16 vCPUs (AMD EPYC, Intel Xeon).", "rev-vdW-DF2 relaxation of a slab in our DFT code (84 atoms): 28 s on 16 vCPUs (AMD EPYC).", "rev-vdW-DF2 single point on a slab in our DFT code, with a search for lower electronic states, 3 runs (84 to 100 atoms): 16 to 303 s each on 16 vCPUs (AMD EPYC).", "r²SCAN+rVV10 single point on a slab in our DFT code, with a search for lower electronic states, 2 runs (84 to 100 atoms): 105 to 147 s each on 16 vCPUs (AMD EPYC).", "optB88-vdW single point on a slab in our DFT code, with a search for lower electronic states, 2 runs (84 to 100 atoms): 30 to 56 s each on 16 vCPUs (AMD EPYC).", "RPBE single point on a slab in our DFT code, with a search for lower electronic states, 2 runs (84 to 100 atoms): 25 to 44 s each on 16 vCPUs (AMD EPYC).", "searches for saddles and their ends with a learned potential, and not DFT (100 atoms): 14 s on one shared H100.", "rev-vdW-DF2 force constants of an adsorbate by finite differences in our DFT code, 3 runs (100 atoms): 359 to 463 s each on 16 vCPUs (AMD EPYC)."]}